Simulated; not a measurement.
{"formula": "FeCo", "space_group": "Pm-3m", "property": "Raman spectrum", "method": {"name": "harmonic modes at Γ, from force constants by displacements in r²SCAN", "program": "The DFT code, with our own scripts for the modes and their symmetries", "known_error": "In our tests on 8 metals, half of 23 measured Raman lines were met within 2.1%, but three were 13 to 15% off."}, "notes": ["Scattering by magnons is left out.", "The k-points can move a metal's low modes far: in our tests a denser mesh raised one by half in one metal, and made a large imaginary one real in another.", "The remaining notes are on the crystal's structure and ground state.", "r²SCAN can give a metal moments that are too large, or that the real one lacks, and can choose the wrong order."], "values": {"lines_allowed_by_symmetry": 0, "strongest_line_cm-1": null, "strongest_line_percent_of_area": null, "strongest_line_efficiency_1e-9_per_cm_per_sr": 0, "total_efficiency_1e-9_per_cm_per_sr": 0, "lines": [], "optical_modes_by_where_symmetry_allows_them": {"infrared": "T1u"}}, "structure": {"cell": {"a": 2.838}, "sites": [["Fe", "1a", 0, 0, 0], ["Co", "1b", 0.5, 0.5, 0.5]], "relaxed_in": "r²SCAN", "starting_structure": "a measured one from the Crystallography Open Database"}, "ground_state": {"method": "r²SCAN", "program": "dft", "energy_above_hull_meV_per_atom": 0, "magnetic_order": "ferromagnetic"}, "notes_on_the_results": {"notes": ["There is no first-order Raman line. Weaker scattering by pairs of phonons isn't calculated.", "A separate calculation of its harmonic spectrum, by frozen waves, found no imaginary mode at its own wavevectors."]}, "run_times": {"this_property": ["r²SCAN finite-difference Γ-point phonons with their ground state (2 atoms, 8,192 k-points, spin-polarised): 14 s on 16 vCPUs (AMD EPYC)."]}}